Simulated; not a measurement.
{"formula": "LiAlSi4O10", "space_group": "P2/c", "property": "band gap", "method": {"name": "HSE06, without phonons or spin–orbit coupling, but for the values that name the coupling", "program": "dft"}, "notes": ["HSE06's band edges were sought on its k-mesh, at points where the ground state's bands lie at or near their edges, and where its own levels pointed to a narrower gap. So a place that symmetry doesn't fix is usually taken from those bands, and is only rough.", "Coordinates of k are in the reciprocal axes of the conventional cell."], "structure": {"cell": {"a": 7.656, "b": 5.138, "c": 11.794, "beta": 113.05}, "sites": [["Li", "2e", 0, 0.2558, 0.25], ["Al", "2e", 0, 0.7561, 0.25], ["Si", "4g", 0.2891, 0.4836, 0.4981], ["Si", "4g", 0.2891, 0.0135, 0.1477], ["O", "2b", 0.5, 0.5, 0], ["O", "2f", 0.5, 0.9669, 0.25], ["O", "4g", 0.1333, 0.4657, 0.8616], ["O", "4g", 0.1348, 0.0219, 0.7075], ["O", "4g", 0.2522, 0.1927, 0.5368], ["O", "4g", 0.2688, 0.3077, 0.095]], "relaxed_in": "r²SCAN", "starting_structure": "a measured one from the Crystallography Open Database"}, "values": {"band_gap_eV": 7.25, "gap_type": "indirect", "valence_top_at": "near k = (0.5, 0.5, −0.33)", "conduction_bottom_at": "Γ", "least_direct_gap_eV": 7.33, "least_direct_gap_at": "Γ", "band_gap_with_spin_orbit_eV": 7.25}, "ground_state": {"method": "r²SCAN", "program": "dft", "energy_above_hull_meV_per_atom": 4, "band_gap_eV": 6.06, "magnetic_order": "none"}, "notes_on_the_results": {"notes": ["Spin–orbit coupling doesn't change the gap in r²SCAN on this structure, and so is taken not to change HSE06's."], "on_the_method": {"known_error": "In our tests on 19 crystals other than halides to which it gave over 6 eV, HSE06 missed the measured gap, mostly an edge of absorption, by 0.65 eV on average, and was usually too narrow."}}, "run_times": {"this_property": ["HSE06 single point with band energies (32 atoms, 12 k-points, bands at 7 k-points): 32 s on 16 vCPUs (AMD EPYC).", "r²SCAN+SOC single point with band energies (32 atoms, 24 k-points, with a search for the band edges over many further k-points): 25 s on 16 vCPUs (AMD EPYC).", "Together these used 15 vCPU-minutes.", "Of these, the runs added for a study of the band edges with spin–orbit coupling (methods run: r²SCAN+SOC) used 6.7 vCPU-minutes.", "A calculation may also rest on runs that weren't added for it."]}}